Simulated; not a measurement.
{"formula": "Sc6NpO12", "space_group": "R-3", "property": "relaxed structure and formation energy", "method": {"name": "r²SCAN", "program": "dft", "known_error": "On compounds of Pa to Cm in our tests, with or without rVV10, it missed over 50 measured formation enthalpies by 0.07 to 0.08 eV per atom and 147 volumes by 2.2% on average."}, "notes": ["A learned potential took the relaxation's first steps, and DFT finished it. No distortion of lower symmetry was looked for, except any that an order of spins or orbitals brings, so the crystal may be unstable against one.", "The values with spin–orbit coupling rest on a further run, with no atom moved and the spins started along c. All the others leave it out. With Pa to Cm we haven't tested the coupling's effect on the formation energy against measurement, and it can differ much between functionals and between programs.", "The hull is built from a list of measured and predicted phases of these elements, in the same method. Most of those were relaxed by a learned potential and then loosely by DFT, which in a few left the potential's cell as it was.", "In our tests the cohesive energies of 22 transition metals missed by 0.4 eV per atom on average, and a compound carries its elements' errors in proportion.", "In our tests the cohesive energies of Th to Cm missed by up to 1 eV per atom.", "A label such as O1 counts that element's sites, in the structure's order.", "The formation energy is relative to hcp Sc (ferromagnetic in r²SCAN, unlike the real metal; the moments lower that metal by about 40 meV per Sc atom), α-Np and O₂ molecules.", "Our list of phases has no other structure of this formula, so none was compared.", "A partly filled 5f shell has several states in r²SCAN, and a calculation can end in one that is up to 0.1 eV per atom above the lowest, with another gap and another ranking of the magnetic orders.", "The moments on neptunium are the spins alone, without the orbital moment, which opposes the spin and is usually as large or larger. The real moments on neptunium, and their order, may be quite different, or they may vanish.", "Neptunium has no stable isotope, so this crystal is radioactive.", "With spin–orbit coupling a gap in r²SCAN is usually too narrow, so it needn't be nearer the real one than the gap without.", "r²SCAN can choose the wrong magnetic order, or give one to a crystal that really has none."], "caution": "Some of these results are doubtful; see the notes after them.", "structure": {"cell": {"a": 9.405, "c": 8.795}, "sites": [["Sc", "18f", 0.0286, 0.2455, 0.6363], ["Np", "3a", 0, 0, 0], ["O", "18f", 0.0212, 0.1955, 0.8779], ["O", "18f", 0.0228, 0.2137, 0.3925]], "relaxed_in": "r²SCAN", "before_relaxation": {"source": "a calculated one from the Alexandria database", "space_group": "R-3", "cell": {"a": 9.479, "c": 8.874}, "sites": [["Sc", "18f", 0.0281, 0.2453, 0.6358], ["Np", "3a", 0, 0, 0], ["O", "18f", 0.0198, 0.1943, 0.8774], ["O", "18f", 0.0224, 0.2136, 0.3926]]}}, "values": {"formation_energy_eV_per_atom": -3.69, "energy_above_hull_meV_per_atom": 0, "cohesive_energy_eV_per_atom": 6.99, "band_gap_eV": 2.22, "gap_is_direct": true, "least_direct_gap_eV": 2.22, "density_g_per_cm3": 5.17, "volume_Å3_per_atom": 11.82, "magnetic_order": "ferromagnetic", "kind_of_order_is_decided_in_this_method": false, "net_moment_μB_per_formula_unit": 1.0, "formation_energy_with_spin_orbit_eV_per_atom": -3.708, "band_gap_with_spin_orbit_eV": 1.87, "dimensions_of_bonding": 3, "is_polar": false, "nearest_neighbours_Å": {"Np–O": 2.05, "Sc–O": 2.06}, "neighbours": {"Sc": "7 O (6 at 2.06 to 2.17 and 1 at 2.78 Å)", "Np": "6 O at 2.05 Å [NpO₆ octahedron, angles 85 to 95°]", "O1": "1 Np at 2.05 Å and 3 Sc (2 at 2.17 and 1 at 2.78 Å)", "O2": "4 Sc at 2.06 to 2.16 Å"}, "shortest_distances_of_other_pairs_Å": {"Sc–Sc": 3.25, "Sc–Np": 3.55}, "lowest_mixture_of_other_formulas": [{"formula": "Sc2O3", "space_group": "Ia-3", "share_of_atoms": 0.526, "formation_energy_eV_per_atom": -3.857, "structure_is_from": "the Materials Project"}, {"formula": "Sc2NpO6", "space_group": "P4_2/mnm", "share_of_atoms": 0.474, "formation_energy_eV_per_atom": -3.502, "structure_is_from": "Alexandria"}], "energy_above_that_mixture_meV_per_atom": -1}, "notes_on_the_results": {"notes": ["The lowest orders that were compared lie within 1 meV per magnetic atom of each other, so in this method the crystal would order only below about 10 K, if at all, unless other pairs of spins couple more strongly.", "Through its 7 O, Sc shares edges with 8 Sc and 1 Np, and corners with 2 Sc and 1 Np. Through its 6 O, Np shares edges with 6 Sc, and corners with 6 Sc.", "The relaxed crystal is itself among the listed phases, one from Alexandria.", "The magnetic order is undecided, since the lowest states are too close to rank with confidence.", "The band gap is direct, at the zone-boundary point k = (0.5, 0, 0.5). Both edges of the gap belong to the majority spin. The valence bands are as high at Γ, to within 0.01 eV. r²SCAN puts the filled 5f levels of neptunium too high and the empty ones too low, so the real gap may be much wider than r²SCAN's, as it was by 1.5 to 2 eV in our tests of three dioxides. Here k is in the reciprocal axes of the conventional cell."]}, "run_times": {"relaxation_and_ground_state": ["The learned potential PET-OMat, first guess at the structure, which DFT may not use (19 atoms): 12 s on 4 vCPUs (Intel Xeon).", "r²SCAN single point, 5 runs: from 14 s (19 atoms, 54 k-points, light settings) to 56 s (38 atoms, 32 k-points, spin-polarised, light settings) on 4 vCPUs, summing to 2.0 min.", "r²SCAN single point, 3 runs (spin-polarised): from 5 s (19 atoms, 54 k-points) to 12 s (38 atoms, 32 k-points, light settings) on one H100 GPU, summing to 22 s.", "r²SCAN single point, 5 runs (spin-polarised): from 8 s (38 atoms, 3×3×3 k-mesh, light settings) to 30 s (38 atoms, 80 k-points) on 16 vCPUs, summing to 1.8 min.", "r²SCAN relaxation (19 atoms, 54 k-points, spin-polarised, 5 steps): 88 s on 4 vCPUs (AMD EPYC).", "r²SCAN single point with band energies (19 atoms, 160 k-points, bands at 71 k-points, spin-polarised): 5 s on one H100 GPU.", "r²SCAN single point with band energies (19 atoms, 160 k-points, bands at 62 k-points, spin-polarised): 20 s on 16 vCPUs (AMD EPYC).", "r²SCAN single point with band energies (19 atoms, 54 k-points, bands at 13 k-points, spin-polarised): 1.8 min on 4 vCPUs (AMD EPYC 7R43).", "r²SCAN+SOC single point with band energies, 2 runs (19 atoms, 54 k-points): 38 s (bands at 13 k-points) and 3.1 min (with a search for the band edges over many further k-points) on 16 vCPUs (AMD EPYC).", "Together these used 1.9 vCPU-hours and 27 s of an H100."]}}